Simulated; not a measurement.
{"material": "amorphous P₀.₇Ti₀.₃O₂.₃₅ on 4H-SiC", "family": "amorphous insulators on GaN and silicon carbide", "design": {"channel": "4H-SiC", "host": "P", "guest": "Ti", "share": 0.3, "nitrogen": 0}, "what": "one cell of amorphous P₀.₇Ti₀.₃O₂.₃₅", "formula": "Ti10O75P22", "method": "Quenched from the melt with the learned potential PET-MAD, which also gave the vibrations, and relaxed with its cell in r²SCAN (our DFT code). The gap with vibrations is from one snapshot, so its difference from the gap at rest is noisy. A gap is at Γ. It passes over one filled level for every 20 anions, and up to as many empty ones that are spread over fewer than ten atoms. The optical permittivity is from r²SCAN in VASP.", "check_against_measurements": {"summary": "Barriers for holes were compared with 18 photoemission values from three groups, mostly of simple oxides on GaN. A change of insulator within one group's values was 0.63 eV off, against 1.03 eV for predicting no change, but among the metal oxides alone it was hardly better than predicting no change. Barriers for electrons failed the same check (1.6 eV off, no better than no change), and oxynitrides, the interface's own dipole and the other properties are unchecked.", "properties": {"barrier for holes": {"bar": "missed, with an error in a change of 0.63 eV, where 0.5 was allowed and predicting no change gives 1.03", "least_change_taken_as_resolved": "0.65 eV"}}, "failed": {"barrier for electrons": "an error in a change of 1.63 eV, against a bar of 0.50 and 1.60 for predicting no change"}}, "known_limit": "Against 12 measured cases on GaN and SiC, ten of this method's conduction edges were within about 0.8 eV, as often high as low. MgO's was about 3 eV too low, and that of an oxide of Al and Ti 1.5 eV too high. So a change in the barrier for electrons between insulators was no better than predicting none.", "caveats": ["By our own rule, a cell is partly crystallised if its cations' strongest Bragg peak is over half a perfect crystal's. Glassy ones have 0.15 to 0.4 of it, and some lie between.", "The hybrid's gaps of these glasses can miss those of real films by about 2 eV either way. Silica's is 9.9 eV against a measured 8.9 (Afanas'ev and Stesmans, 2000), and MgO's barriers on GaN are 2.3 eV for holes and 0.1 for electrons, against a measured 1.2 and 2.8 (Supardan and colleagues, 2019)."], "quench_ps": 14.1, "partly_crystallised": false, "density_g_cm3": 2.117, "optical_permittivity_zz": 2.396, "gap_ev": {"r2scan": 2.861, "hse06": 4.171, "dielectric_dependent_pbe0": 6.717, "dielectric_dependent_pbe0_with_vibrations": 6.218}, "cations": {"P": {"anions_around": 4.0, "median_bond_angstrom": 1.543}, "Ti": {"anions_around": 5.4, "median_bond_angstrom": 1.953}}, "largest_force_left_ev_angstrom": 0.026, "structure_from_learned_potential": {"lattice_angstrom": [[12.487, 0.0, 0.0], [0.0, 12.487, 0.0], [0.0, 0.0, 12.487]], "sites_fractional": [["O", 0.086, 0.8489, 0.0922], ["O", 0.394, 0.9195, 0.2887], ["O", 0.0345, 0.8876, 0.6239], ["O", 0.1904, 0.982, 0.5796], ["P", 0.1053, 0.5298, 0.7477], ["P", 0.7187, 0.4209, 0.6244], ["P", 0.0977, 0.986, 0.6612], ["P", 0.0055, 0.2046, 0.5947], ["P", 0.9308, 0.0407, 0.1859], ["P", 0.4043, 0.2591, 0.8706], ["O", 0.7535, 0.6895, 0.3507], ["O", 0.4252, 0.3373, 0.9719], ["O", 0.9384, 0.1189, 0.8557], ["O", 0.7168, 0.1669, 0.9103], ["O", 0.5944, 0.9407, 0.2994], ["O", 0.5356, 0.6841, 0.6826], ["O", 0.3532, 0.6571, 0.339], ["P", 0.1328, 0.9551, 0.0982], ["O", 0.4315, 0.8288, 0.7475], ["O", 0.472, 0.4883, 0.6736], ["O", 0.3369, 0.1699, 0.9165], ["O", 0.6726, 0.2125, 0.4501], ["O", 0.3715, 0.6329, 0.8547], ["P", 0.2782, 0.8856, 0.2667], ["O", 0.1664, 0.4269, 0.7397], ["O", 0.1661, 0.6111, 0.826], ["O", 0.6258, 0.3578, 0.3232], ["O", 0.563, 0.7053, 0.0021], ["O", 0.5709, 0.3146, 0.1167], ["O", 0.1115, 0.2636, 0.5814], ["O", 0.1123, 0.1735, 0.9418], ["O", 0.9342, 0.9308, 0.2556], ["Ti", 0.9135, 0.3778, 0.7701], ["Ti", 0.8302, 0.0837, 0.955], ["Ti", 0.5769, 0.4407, 0.2072], ["O", 0.9024, 0.1304, 0.2556], ["O", 0.0025, 0.3184, 0.8759], ["O", 0.8352, 0.439, 0.645], ["O", 0.6409, 0.8184, 0.8386], ["Ti", 0.5212, 0.7325, 0.8451], ["O", 0.0238, 0.0878, 0.6369], ["P", 0.9469, 0.9337, 0.382], ["O", 0.2859, 0.669, 0.6785], ["O", 0.5156, 0.343, 0.4891], ["O", 0.1543, 0.6465, 0.3023], ["O", 0.1825, 0.7298, 0.5184], ["O", 0.6633, 0.5318, 0.6489], ["Ti", 0.1163, 0.8757, 0.484], ["P", 0.6729, 0.6642, 0.272], ["O", 0.9919, 0.5169, 0.7823], ["O", 0.5499, 0.6779, 0.3142], ["P", 0.5967, 0.788, 0.0824], ["P", 0.3621, 0.8699, 0.8384], ["O", 0.7958, 0.3521, 0.8364], ["O", 0.7798, 0.9578, 0.8909], ["Ti", 0.2294, 0.295, 0.6846], ["Ti", 0.801, 0.1187, 0.4808], ["O", 0.326, 0.9827, 0.8299], ["P", 0.2523, 0.6535, 0.2394], ["O", 0.4778, 0.5589, 0.4618], ["O", 0.4816, 0.0472, 0.1553], ["Ti", 0.6651, 0.2746, 0.8352], ["O", 0.8453, 0.9785, 0.4306], ["O", 0.2221, 0.8788, 0.3729], ["O", 0.2773, 0.5423, 0.5299], ["O", 0.9363, 0.1979, 0.4948], ["Ti", 0.215, 0.0824, 0.8736], ["P", 0.9962, 0.2063, 0.9267], ["O", 0.674, 0.5487, 0.224], ["O", 0.921, 0.2035, 0.0227], ["P", 0.626, 0.3222, 0.4392], ["O", 0.1924, 0.9979, 0.0001], ["O", 0.4614, 0.4991, 0.2756], ["O", 0.0478, 0.9983, 0.4153], ["P", 0.7368, 0.8447, 0.9164], ["P", 0.5334, 0.3798, 0.0186], ["O", 0.1232, 0.9915, 0.7795], ["P", 0.5064, 0.9552, 0.2232], ["P", 0.2155, 0.6331, 0.578], ["P", 0.4586, 0.5985, 0.349], ["O", 0.2246, 0.9694, 0.1917], ["O", 0.8128, 0.7577, 0.9294], ["O", 0.3449, 0.3264, 0.7894], ["O", 0.5753, 0.573, 0.832], ["P", 0.274, 0.6749, 0.8036], ["O", 0.2924, 0.5869, 0.1522], ["O", 0.7751, 0.0962, 0.6045], ["Ti", 0.4116, 0.4432, 0.5472], ["O", 0.1088, 0.5883, 0.6355], ["O", 0.662, 0.3309, 0.6826], ["O", 0.5058, 0.8433, 0.1423], ["O", 0.2776, 0.7794, 0.2042], ["P", 0.5591, 0.5702, 0.7119], ["O", 0.8586, 0.0152, 0.0889], ["O", 0.0512, 0.047, 0.1388], ["O", 0.5212, 0.4902, 0.0678], ["O", 0.674, 0.738, 0.1693], ["O", 0.2504, 0.7939, 0.8319], ["O", 0.3237, 0.3368, 0.5776], ["O", 0.5148, 0.2261, 0.8294], ["O", 0.9842, 0.8224, 0.4206], ["O", 0.7048, 0.4052, 0.4999], ["O", 0.6168, 0.3775, 0.9298], ["O", 0.9419, 0.2613, 0.683], ["O", 0.2156, 0.1716, 0.7453], ["O", 0.6692, 0.8735, 0.0279], ["O", 0.4227, 0.8313, 0.9359]]}, "structure_after_r2scan": {"lattice_angstrom": [[12.242, -0.408, -0.64], [-0.408, 12.135, -0.531], [-0.64, -0.531, 12.531]], "sites_fractional": [["O", 0.1476, 0.8194, 0.0384], ["O", 0.4104, 0.9462, 0.3062], ["O", 0.0399, 0.8647, 0.6039], ["O", 0.1869, 0.9901, 0.5817], ["P", 0.1012, 0.5393, 0.7339], ["P", 0.7049, 0.4116, 0.634], ["P", 0.0943, 0.9768, 0.6552], ["P", 0.9585, 0.174, 0.5974], ["P", 0.9966, 0.0525, 0.1748], ["P", 0.4133, 0.2904, 0.8646], ["O", 0.69, 0.7379, 0.4103], ["O", 0.4528, 0.3915, 0.9541], ["O", 0.9468, 0.1071, 0.8641], ["O", 0.7279, 0.1705, 0.9123], ["O", 0.6132, 0.9876, 0.3359], ["O", 0.5417, 0.6824, 0.6989], ["O", 0.3, 0.6081, 0.3121], ["P", 0.1695, 0.9376, 0.0658], ["O", 0.4527, 0.8404, 0.7583], ["O", 0.4691, 0.4799, 0.6576], ["O", 0.3483, 0.207, 0.9205], ["O", 0.6401, 0.1929, 0.464], ["O", 0.3697, 0.6511, 0.85], ["P", 0.2913, 0.8934, 0.2714], ["O", 0.1753, 0.4467, 0.7293], ["O", 0.16, 0.64, 0.8137], ["O", 0.5891, 0.3269, 0.3296], ["O", 0.5458, 0.7137, 0.0227], ["O", 0.5675, 0.3173, 0.1075], ["O", 0.0584, 0.259, 0.6016], ["O", 0.1361, 0.1767, 0.9474], ["O", 0.9692, 0.9399, 0.2296], ["Ti", 0.9153, 0.3608, 0.7576], ["Ti", 0.8489, 0.1042, 0.9703], ["Ti", 0.5701, 0.4264, 0.2266], ["O", 0.0564, 0.1399, 0.2475], ["O", 0.0337, 0.3051, 0.8437], ["O", 0.8272, 0.4204, 0.6371], ["O", 0.6635, 0.8004, 0.8811], ["Ti", 0.5242, 0.7368, 0.8598], ["O", 0.0035, 0.064, 0.6382], ["P", 0.9505, 0.9307, 0.3519], ["O", 0.276, 0.6897, 0.6709], ["O", 0.4711, 0.3085, 0.4799], ["O", 0.1212, 0.6779, 0.2377], ["O", 0.1717, 0.718, 0.4957], ["O", 0.67, 0.5276, 0.6801], ["Ti", 0.1168, 0.8715, 0.47], ["P", 0.6325, 0.6732, 0.3176], ["O", 0.9911, 0.5124, 0.7675], ["O", 0.4986, 0.6692, 0.3156], ["P", 0.6009, 0.7892, 0.1146], ["P", 0.3898, 0.8979, 0.8425], ["O", 0.8162, 0.3593, 0.8426], ["O", 0.7929, 0.9574, 0.9412], ["Ti", 0.2074, 0.2946, 0.6819], ["Ti", 0.7381, 0.057, 0.4459], ["O", 0.3584, 0.0119, 0.8251], ["P", 0.2272, 0.6583, 0.2001], ["O", 0.4376, 0.5241, 0.4358], ["O", 0.5002, 0.0731, 0.182], ["Ti", 0.6764, 0.2806, 0.8441], ["O", 0.836, 0.9587, 0.3665], ["O", 0.2307, 0.8927, 0.3694], ["O", 0.2586, 0.5335, 0.5291], ["O", 0.8861, 0.1518, 0.4931], ["Ti", 0.2331, 0.0925, 0.8708], ["P", 0.0213, 0.2116, 0.9182], ["O", 0.6532, 0.5487, 0.3], ["O", 0.9558, 0.2403, 0.0121], ["P", 0.5862, 0.2965, 0.4452], ["O", 0.235, 0.0034, 0.9921], ["O", 0.4331, 0.4735, 0.2419], ["O", 0.0441, 0.0004, 0.4234], ["P", 0.7612, 0.8396, 0.9686], ["P", 0.5673, 0.4044, 0.0239], ["O", 0.1295, 0.9844, 0.7751], ["P", 0.52, 0.9826, 0.2483], ["P", 0.2013, 0.6312, 0.5675], ["P", 0.414, 0.568, 0.3273], ["O", 0.237, 0.9662, 0.1865], ["O", 0.8457, 0.7633, 0.9868], ["O", 0.3469, 0.3415, 0.7771], ["O", 0.5633, 0.5671, 0.8427], ["P", 0.2736, 0.6996, 0.7966], ["O", 0.261, 0.5949, 0.107], ["O", 0.7214, 0.0024, 0.5545], ["Ti", 0.3815, 0.4228, 0.5354], ["O", 0.0929, 0.59, 0.6207], ["O", 0.6527, 0.3205, 0.6912], ["O", 0.525, 0.8654, 0.1726], ["O", 0.3063, 0.7788, 0.2161], ["P", 0.5576, 0.5652, 0.7219], ["O", 0.8851, 0.0756, 0.1153], ["O", 0.0623, 0.0041, 0.0789], ["O", 0.5806, 0.511, 0.096], ["O", 0.6528, 0.7204, 0.2052], ["O", 0.2677, 0.8237, 0.8296], ["O", 0.2835, 0.3207, 0.5654], ["O", 0.5199, 0.2457, 0.8311], ["O", 0.9857, 0.8151, 0.3789], ["O", 0.6575, 0.4007, 0.5126], ["O", 0.6583, 0.3905, 0.952], ["O", 0.8875, 0.2186, 0.6842], ["O", 0.2095, 0.1726, 0.7442], ["O", 0.6967, 0.8633, 0.0791], ["O", 0.4506, 0.8681, 0.9454]]}, "run_times": ["r²SCAN and HSE06 on the channel's crystal in our DFT code (8 atoms): 8 s on 16 vCPUs (Intel Xeon).", "melt, quench and vibrations of the glass with PET-MAD, 6 runs (107 atoms): 1,302 to 2,799 s each on 4 vCPUs (AMD EPYC, Intel Xeon).", "r²SCAN relaxation of the glass in our DFT code, 6 runs (107 atoms): 359 to 962 s each on 16 vCPUs (AMD EPYC).", "levels of the glass in our DFT code, once with HSE06 and twice with dielectric-dependent PBE0, 6 runs (107 atoms): 219 to 554 s each on 16 vCPUs (AMD EPYC, Intel Xeon).", "melt and quench of the insulator on the channel with PET-MAD, 10 runs (284 atoms): 1,293 to 3,192 s each on 16 vCPUs (AMD EPYC).", "r²SCAN relaxation of the stack in our DFT code, 10 runs (380 atoms): 332 to 825 s each on 16 vCPUs (AMD EPYC, Intel Xeon)."]}